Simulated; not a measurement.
{"formula": "K3NaZn2F8", "space_group": "P-3m1", "property": "refractive index and optical absorption", "method": {"name": "r²SCAN by independent particles, moved to HSE06's gap, without excitons, local fields, phonons or spin–orbit coupling", "program": "dft", "known_error": "In our tests on 54 crystals with direct gaps over 1.2 eV, it missed the refractive index measured below the gap by 3% on average, while Abbe numbers were about a quarter too high, and absorption near the edge was often only half the measured."}, "notes": ["The onsets rest on HSE06's gap, which is too narrow in such halides, and leave out excitons, which lower a real edge and so take back part of that error. In our tests on five, that gap lay from 1.5 eV under the measured edge of absorption to 0.3 above it.", "The remaining notes are on the crystal's structure and ground state.", "The gap of a halide in r²SCAN is typically 25 to 35% too narrow, by our tests."], "values": {"refractive_index_at_long_wavelengths": 1.39, "electronic_permittivity": 1.94, "refractive_index_at_589_nm": 1.4, "refractive_index_at_589_nm_by_polarisation": {"across c": 1.39, "along c": 1.41}, "birefringence_at_long_wavelengths": 0.02, "birefringence_at_589_nm": 0.021, "abbe_number": 91, "onset_of_direct_absorption_at_1_per_μm_eV": 7.12, "onset_above_band_gap_eV": 0.03, "onset_of_direct_absorption_at_10_per_μm_eV": 8.68, "direct_absorption_at_589_nm_per_μm": 0, "efficiency_of_an_ideal_solar_cell_0.5_μm_thick_by_direct_absorption_percent": 0.0}, "structure": {"cell": {"a": 5.879, "c": 7.525}, "sites": [["K", "1a", 0, 0, 0], ["K", "2d", "1/3", "2/3", 0.377], ["Na", "1b", 0, 0, 0.5], ["Zn", "2d", "1/3", "2/3", 0.8054], ["F", "2d", "1/3", "2/3", 0.0501], ["F", "6i", 0.1684, 0.8316, 0.6862]], "relaxed_in": "r²SCAN", "starting_structure": "a calculated one from the Alexandria database"}, "ground_state": {"method": "r²SCAN", "program": "dft", "energy_above_hull_meV_per_atom": 87, "magnetic_order": "none"}, "notes_on_the_results": {"notes": ["Every transition is moved up by 1.59 eV, which makes the least direct gap 7.09 eV, as in HSE06. That is also its band gap.", "The transition across r²SCAN's least direct gap, at Γ, is allowed: its Kane energy 2|p|²/m is 1.46 eV, as a mean over polarisations (2.2 across c and 0.00 along c). That is summed over the 4 transitions within about 0.03 eV of the lowest.", "Some polarisation reaches 1 per μm at 7.10 eV, and at 7.28 eV all of them do, a spread of 0.17 eV. By axis, it is first reached at 7.10 eV across c and 7.28 eV along c.", "Up to 14 eV, the mean ε₂, smoothed by 0.1 eV, has peaks of 0.83 at 9.5 eV and 2.2 at 13.1 eV."]}, "run_times": {"this_property": ["HSE06 single point with band energies (14 atoms, 36 k-points, bands at 4 k-points): 23 s on 16 vCPUs (Intel Xeon).", "r²SCAN single point with independent-particle optics (14 atoms, 100 k-points, 105 bands, k·p interpolation between the k-points): 37 s on 4 vCPUs (Intel Xeon).", "r²SCAN single point with independent-particle optics (14 atoms, 100 k-points, 1 k-point for the optics, 29 empty bands): 20 s on 4 vCPUs (Intel Xeon).", "Together these used 9.9 vCPU-minutes."]}}